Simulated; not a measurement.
{"formula": "Ti2CoPt", "space_group": "P2/m", "property": "orbital make-up of the electronic states", "method": {"name": "r²SCAN, with Löwdin's projections of the states", "program": "our DFT code", "known_error": "In our tests on 61 crystals, our DFT code and VASP agreed within 0.05 eV on a centre and 1 point on a share nine times in ten, but another choice of orbitals often changes a share by 10 to 60% of itself, and typically moves a centre by 0.1 eV, or by 0.3 for an early metal's d and 0.7 for a metal's p."}, "notes": ["Our DFT code projects the states on free atoms' orbitals, made orthogonal by Löwdin's method, and our own script averages over energy, so counts and shares are approximate.", "A shell's centre is the mean energy of the middle 80% of its filled states, over all its element's atoms, and its marks are the means around their 10% and 90% points. Its count includes its share of the bonds, so a formally empty shell has one too.", "Energies are from the Fermi level, and states are counted down to −12 eV, or −17 for Ti 3d. A shell may have gaps between its marks, so its centre is a mean and needn't be a level. Weight in a distant band can pull a mark far out, and the centre too.", "Densities of states are of both spins, and are converged to about 5%, except beside narrow peaks and in dips. Those at the Fermi level are averaged over about 0.1 eV, so beside a steep edge they take in its tail.", "The rest of the states lies in shells that aren't named, such as most elements' outer s, or in no orbital, as between the atoms. Most metals' empty p shells aren't projected on, so their neighbours' counts and shares take in part of that weight.", "These states are calculated without spin–orbit coupling, which would split Pt 5d.", "The remaining notes are on the crystal's structure and ground state.", "r²SCAN puts the magnetic metals Cr, Fe and Co too low in energy beside many of their compounds, so one that has been made can seem unstable, most of all where that element is among its competing phases.", "r²SCAN can give a metal moments that are too large, or that the real one lacks, and can choose the wrong order."], "caution": "The crystal's structure or ground state is in some doubt; see the notes after the results.", "structure": {"cell": {"a": 4.52, "b": 2.901, "c": 8.858, "beta": 95.97}, "sites": [["Ti", "2m", 0.2282, 0, 0.3822], ["Ti", "2m", 0.2351, 0, 0.8461], ["Co", "2n", 0.2934, 0.5, 0.6121], ["Pt", "2n", 0.2699, 0.5, 0.1104]], "relaxed_in": "r²SCAN", "starting_structure": "a calculated one from the Alexandria database"}, "values": {"filled_shells": {"Ti 3d": {"electrons_per_atom": 2.9, "centre_eV": -2.31, "lower_mark_eV": -5.0, "upper_mark_eV": -0.3}, "Co 3d": {"electrons_per_atom": 7.8, "centre_eV": -2.57, "lower_mark_eV": -3.9, "upper_mark_eV": -1.3}, "Pt 5d": {"electrons_per_atom": 8.9, "centre_eV": -4.35, "lower_mark_eV": -5.8, "upper_mark_eV": -2.5}}, "states_at_the_fermi_level_per_eV_per_atom": 0.6, "mean_states_per_eV_per_atom_in_ranges_from_the_fermi_level": {"−1.5 to 0 eV": 0.7, "−0.3 to 0 eV": 0.67, "0 to 0.3 eV": 0.72, "0 to 1.5 eV": 1.25}, "shares_at_the_fermi_level_percent": {"Ti 3d": 64, "Pt 5d": 12, "Co 3d": 11, "the rest": 13}, "states_at_the_fermi_level_per_eV_per_atom_of_its_element": {"Ti 3d": 0.77, "Co 3d": 0.27, "Pt 5d": 0.3}}, "ground_state": {"method": "r²SCAN", "program": "our DFT code", "energy_above_hull_meV_per_atom": 69, "magnetic_order": "ferrimagnetic", "kind_of_order_is_decided_in_this_method": false}, "notes_on_the_results": {"notes": ["Within 1.5 eV of the Fermi level the density of states, per eV and atom and averaged over about 0.1 eV, is highest (1.61) at the upper end of that range. Within 1.5 eV of the Fermi level it is lowest (0.58) at −0.60 eV.", "The remaining notes are on the crystal's structure and ground state.", "The crystal's relaxation began in space group Pmma with 8 atoms in the primitive cell, and didn't keep that symmetry.", "The magnetic order is undecided, since an order that lay near or below parallel spins in rougher runs has no final run on this structure."]}, "run_times": {"this_property": ["Our DFT code, r²SCAN single point with density of states (16 atoms, 196 k-points, 1,568-point k-mesh for the density of states, spin-polarised): 3.1 min on 16 vCPUs (AMD EPYC)."]}}